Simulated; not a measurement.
{"formula": "CsLiPb2Br6", "space_group": "R3", "property": "spin–orbit splittings at the band edges", "method": {"name": "r²SCAN with spin–orbit coupling", "program": "dft", "known_error": "In our tests on 11 semiconductors with no atom heavier than tellurium, r²SCAN's split-off energies were typically 5% under the measured ones (in Carrier and Wei, arXiv:cond-mat/0403409), while its gaps are usually too narrow, and its spin splittings have had only one test against measurement (Sakano et al., arXiv:1205.3005)."}, "notes": ["The bands, and so the gap, were made self-consistent with spin–orbit coupling, with no atom moved.", "Coordinates of k are in the reciprocal axes of the conventional cell.", "The remaining notes are on the crystal's structure and ground state.", "Without spin–orbit coupling, the gap in r²SCAN+rVV10 of a halide of Tl or Pb is typically about 10% too narrow.", "With spin–orbit coupling a gap in r²SCAN+rVV10 is usually too narrow, so it needn't be nearer the real one than the gap without."], "caution": "Some of these results are doubtful; see the notes after them.", "values": {"r²SCAN_gap_without_the_coupling_eV": 3.04, "r²SCAN_gap_with_the_coupling_eV": 1.99, "valence_top_at": "near k = (0.02, 0.02, 0)", "conduction_bottom_at": "near k = (0, 0, 0.44)", "valence_spin_splitting_meV": 20, "valence_spin_splitting_coefficient_α_eV_Å": 0.3, "conduction_spin_splitting_meV": 500, "conduction_spin_splitting_coefficient_α_eV_Å": 2.1}, "structure": {"cell": {"a": 7.672, "c": 20.8}, "sites": [["Cs", "3a", 0, 0, 0], ["Li", "3a", 0, 0, 0.4533], ["Pb", "3a", 0, 0, 0.264], ["Pb", "3a", 0, 0, 0.7861], ["Br", "9b", 0.0014, 0.319, 0.5299], ["Br", "9b", 0.0177, 0.5669, 0.0357]], "relaxed_in": "r²SCAN+rVV10", "starting_structure": "a calculated one from the Alexandria database"}, "ground_state": {"method": "r²SCAN+rVV10", "program": "dft", "energy_above_hull_meV_per_atom": 85, "magnetic_order": "none"}, "notes_on_the_results": {"notes": ["r²SCAN's gap with the coupling, 1.99 eV, is well under HSE06's, 3.36, which can make the spin splittings many times too large.", "Without the coupling, neither edge is a threefold level that lies clear of the other bands, so no split-off energy is given.", "Spins at the valence edge: the band's two branches lie 20 meV apart. The edge lies 0.034 Å⁻¹ from Γ, where time reversal makes them meet, and 3.2 meV higher than the band there. Near Γ they part by 2αk, with a linear coefficient α of 0.30 eV Å across [0 0 1] and 0.16 along it. The spins mix Rashba's pattern with a radial one. Their component along any one axis makes up at most 43% of their squared length, with each direction of k weighted by its splitting squared. Rashba's pattern makes up 24% of the spins' squared length, with the same weights.", "Spins at the conduction edge: the band's two branches lie 503 meV apart. The edge lies 0.132 Å⁻¹ from Γ, where time reversal makes them meet, and 158 meV lower than the band there. Near Γ they part by 2αk, with a linear coefficient α of 2.08 eV Å along [0 0 1] and 0.67 across it. The spins mix Rashba's pattern with a radial one. Their component along any one axis makes up at most 60% of their squared length, with each direction of k weighted by its splitting squared. Rashba's pattern makes up 40% of the spins' squared length, with the same weights."]}, "run_times": {"this_property": ["r²SCAN single point, 2 runs (10 atoms): 11 s (3×3×3 k-mesh) and 25 s (5×5×5 k-mesh) on 4 vCPUs (Intel Xeon).", "r²SCAN single point with band energies, 2 runs (10 atoms, 3×3×3 k-mesh): 19 s (bands at 18 k-points) and 35 s (bands at 51 k-points) on 4 vCPUs (Intel Xeon).", "r²SCAN+SOC single point with band energies (10 atoms, 3×3×3 k-mesh, with a search for the band edges over many further k-points): 69 s on 16 vCPUs (Intel Xeon).", "Together these used 24 vCPU-minutes."]}}